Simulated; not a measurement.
{"reaction": "Se(NCO)2 → Se(NCO) + NCO", "what": "Loss of NCO from bis(isocyanato)selenium as a radical, in the gas", "ligands": {"NCO": "isocyanato"}, "about": "Each species is calculated as one uncharged molecule in vacuum, in its lowest form found, whatever its form in a real solid, liquid or vapour. Molecules are chosen to fill series, and some have never been made.", "series": ["Loss of NCO from M(NCO)2 as a radical, in the gas", "Loss of X from SeX2 as a radical, in the gas", "Loss of NCO from Se(NCO)Z as a radical, in the gas"], "method": {"program": "The DFT code, in Gaussian basis sets, with all electrons and scalar relativity (X2C).", "structures": "Shapes, conformers and spins were searched with the learned potential OrbMol-v2. The lowest few of each spin were then relaxed in PBE0-D3(BJ), which also gave the harmonic vibrations. That used x2c-TZVPPall on C and H, and the energies' basis on other atoms.", "energies": "Single points on those structures, each with a search for lower electronic states, in x2c-TZVPPall (quadruple zeta from K on) with added diffuse functions, and with no counterpoise correction. Open shells are unrestricted, and so is a singlet where that lowers it. Each species has the spin that is lowest in ωB97M-V, which is the main method. ωB97M(2) is a double hybrid.", "CCSD(T)": "On restricted Hartree–Fock orbitals, in x2c-TZVPPall, plus MP2's change on going to x2c-QZVPPall with added diffuse functions. Hf to Hg instead have cc-pwCVTZ-PP and cc-pwCVQZ-PP, with core potentials. The valence is correlated, with any shells just under it, and the rest is frozen. It isn't extrapolated to a complete basis.", "thermal_terms": "An ideal gas at 1 bar, of rigid rotors with PBE0-D3(BJ)'s unscaled harmonic vibrations. The entropy of modes under about 100 cm⁻¹ is damped by Grimme's formula. Only one conformer counts, so entropies and free energies of floppy molecules are rough. All the methods share these terms, and the spin–orbit shift.", "charges_and_bond_orders": "Intrinsic charges and spin populations come from the DFT code's own form of intrinsic atomic orbitals, and bond orders are Wiberg–Mayer indices in similar orbitals.", "spin_orbit_coupling": "Only degenerate radicals' first-order lowering is counted, from their PBE0 orbitals, or for a free atom from the DFT code's built-in PBE atom."}, "check_against_measurements": "This reaction counts as unchecked, as the check had too few cases like it. On 36 measured main-group bond enthalpies (nearly all to H, halogens or alkyls, and none of them to Ga or In), ωB97M-V is off by a mean of 10 kJ/mol (3.1%), and passes the marks that were set beforehand.", "check_of_the_search": "Of 139 random reactions that were searched again, with 2.5 times the effort and other random starts, 0 of 263 species and 2 of 32 saddles came out over 4 kJ/mol lower. The largest fall in a barrier was 41 kJ/mol (13%). The reaction enthalpies moved by a mean of 0.1 kJ/mol (0.04%). That leaves out 1 whose repeat hadn't ended.", "products_less_reactants": {"enthalpy_at_298_K_kJ_per_mol": {"ωB97M-V": 246.0, "PBE0-D3(BJ)": 249.7, "r²SCAN-D4": 240.2, "ωB97M(2)": 257.1, "CCSD(T)": 247.7}, "agreement": "The 5 values agree on its sign. They span 17 kJ/mol, or 7% of ωB97M-V's.", "its_parts_kJ_per_mol": {"ωB97M-V electronic energy": 254.6, "spin–orbit shift": -0.5, "PBE0-D3(BJ) zero-point energy": -9.1, "heating to 298 K": 1.1}, "PBE0-D3(BJ)_entropy_at_298_K_J_per_mol_K": 151, "ωB97M-V_Gibbs_energy_at_1_bar_kJ_per_mol": {"298 K": 201, "500 K": 168, "700 K": 135}, "D3(BJ)_dispersion's_part_of_PBE0's_value_kJ_per_mol": 7.0}, "the_broken_bond_in_PBE0-D3(BJ)": {"ligand": "NCO", "distances_Å": {"Se–N": 1.838}, "bond_order": 0.86, "relaxed_force_constant_N_per_m": 197, "ligand's_intrinsic_charge_e": -0.3, "ligand's_Bader_charge_e": -0.46, "electronic_energy_to_part_the_unrelaxed_fragments_kJ_per_mol": 262, "their_relaxation_afterwards_kJ_per_mol": {"the rest": -2, "the ligand": -3}}, "ceilings_on_the_rate": {"method": "A rough ceiling, as no path was searched: the equilibrium constant, times the rate at which the two products would rejoin if every collision of hard spheres 5 Å across did so, and at most kT/h. A barrier to rejoining, a change of spin or the need to line up makes the real rate lower, perhaps by powers of ten. It's the forward rate alone, in the high-pressure limit, so a small molecule at a reactor's pressure can be far slower, and a surface far faster. The rates aren't checked against measurements, and an error of 10 kJ/mol changes one 8-fold at 300 °C. The methods share their entropies, whose error can be tenfold too, and isn't in the spread.", "200 °C": {"log10_of_the_rate_per_s": {"ωB97M-V": -9.2, "PBE0-D3(BJ)": -9.6, "r²SCAN-D4": -8.6, "ωB97M(2)": -10.4, "CCSD(T)": -9.4}, "spread_across_methods_in_powers_of_ten": 1.9, "in_ωB97M-V": {"set_by": "the products' parting", "ΔH_kJ_per_mol": 245, "log10_of_the_prefactor_of_exp(−ΔH/RT)_per_s": 17.8}}, "300 °C": {"log10_of_the_rate_per_s": {"ωB97M-V": -4.4, "PBE0-D3(BJ)": -4.8, "r²SCAN-D4": -3.9, "ωB97M(2)": -5.4, "CCSD(T)": -4.6}, "spread_across_methods_in_powers_of_ten": 1.5, "in_ωB97M-V": {"set_by": "the products' parting", "ΔH_kJ_per_mol": 244, "log10_of_the_prefactor_of_exp(−ΔH/RT)_per_s": 17.8}}, "400 °C": {"log10_of_the_rate_per_s": {"ωB97M-V": -1.1, "PBE0-D3(BJ)": -1.4, "r²SCAN-D4": -0.6, "ωB97M(2)": -1.9, "CCSD(T)": -1.2}, "spread_across_methods_in_powers_of_ten": 1.3, "in_ωB97M-V": {"set_by": "the products' parting", "ΔH_kJ_per_mol": 243, "log10_of_the_prefactor_of_exp(−ΔH/RT)_per_s": 17.8}}}, "species": [{"species": "Se(NCO)2", "name": "bis(isocyanato)selenium", "formula": "C2N2O2Se", "spin": "singlet", "starts_relaxed": {"by the learned potential": 32, "by DFT, until clearly higher": 5}, "in_PBE0-D3(BJ)": {"bonds_to_the_centre": [{"ligand": "NCO", "count": 2, "distances_Å": {"Se–N": 1.838}, "bond_order": 0.86, "relaxed_force_constant_N_per_m": 197, "ligand's_intrinsic_charge_e": -0.3}], "angles_degrees": {"N–Se–N": [100]}, "centre's_charge_e": {"intrinsic": 0.61, "Bader": 0.91}, "dipole_moment_D": 1.74, "highest_filled_level_eV": -7.04, "orbital_gap_eV": 5.04, "zero_point_energy_kJ_per_mol": 69.3, "entropy_at_298_K_J_per_mol_K": 376, "strongest_harmonic_infrared_bands_[cm⁻¹,km/mol]": [[490, 91], [637, 45], [1386, 94], [2290, 2098], [2333, 699]], "atoms_Å": "Se 0.000 0.000 0.000; O 2.370 -2.774 -1.102; C 1.419 -2.125 -0.988; N 0.354 -1.537 -0.943; O -1.947 -1.854 2.701; C -1.106 -1.273 2.159; N -0.147 -0.679 1.701"}}, {"species": "Se(NCO)", "name": "(isocyanato)selenium", "formula": "CNOSe", "spin": "doublet", "⟨S²⟩_in_ωB97M-V": 0.754, "starts_relaxed": {"by the learned potential": 16, "by DFT, until clearly higher": 3}, "in_PBE0-D3(BJ)": {"bonds_to_the_centre": [{"ligand": "NCO", "count": 1, "distances_Å": {"Se–N": 1.795}, "bond_order": 1.05, "relaxed_force_constant_N_per_m": 273, "ligand's_intrinsic_charge_e": -0.25}], "centre's_charge_e": {"intrinsic": 0.25, "Bader": 0.45}, "centre's_intrinsic_spin_population": 0.85, "dipole_moment_D": 1.14, "highest_filled_level_eV": -6.78, "orbital_gap_eV": 2.39, "zero_point_energy_kJ_per_mol": 33.5, "entropy_at_298_K_J_per_mol_K": 296, "strongest_harmonic_infrared_bands_[cm⁻¹,km/mol]": [[528, 22], [560, 25], [659, 25], [1423, 26], [2327, 1390]], "atoms_Å": "Se 0.000 0.000 0.000; O 3.208 0.377 -2.202; C 2.442 0.217 -1.346; N 1.757 0.027 -0.365"}}, {"species": "NCO", "name": "the neutral radical of the isocyanato ligand", "formula": "CNO", "smiles": "[N]=C=O", "spin": "doublet", "⟨S²⟩_in_ωB97M-V": 0.764}], "run_times": ["search over shapes, conformers and spins, with the learned potential OrbMol-v2, 3 runs (3 to 7 atoms): 10 to 44 s each on 4 vCPUs (AMD EPYC).", "PBE0-D3(BJ) relaxations and vibrations, in the DFT code, 3 runs (3 to 7 atoms): 67 to 490 s each on 4 vCPUs (AMD EPYC, Intel Xeon).", "single points in four functionals, with PBE0's charges and bond orders, in the DFT code, 3 runs (3 to 7 atoms): 20 to 69 s each on 4 vCPUs (AMD EPYC).", "CCSD(T) in a triple-zeta basis, and MP2 in a quadruple-zeta one, in the DFT code, 2 runs (4 to 7 atoms): 55 to 66 s each on 8 vCPUs (AMD EPYC).", "CCSD(T) in a triple-zeta basis, and MP2 in a quadruple-zeta one, in the DFT code (3 atoms): 20 s on 4 vCPUs (AMD EPYC).", "PBE0-D3(BJ) single points of the two unrelaxed fragments, in the DFT code (4 atoms): 11 s on 4 vCPUs (AMD EPYC)."]}